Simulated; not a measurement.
{"formula": "La2Cu3In", "space_group": "Fmmm", "property": "optical response and colour of a metal", "method": {"name": "r²SCAN", "program": "dft", "known_error": "In our tests on 21 metals, its reflectance near 633 nm missed the measured one by 4 percentage points in the median, but by 19 to 28 in copper, TiN and AuAl₂, and in an earlier test by 38 in VN."}, "notes": ["The spectrum is that of independent particles, without local fields or spin–orbit coupling. The free electrons' damping isn't calculated, but taken as 0.1 eV. The transitions between bands are smeared by 0.1 eV, and their lifetimes, which would smooth peaks and dips, are left out.", "A reflectance is a flat surface's at normal incidence, and the colour is that of its mirror reflection in daylight. They and ε are means over polarisations. The film is free-standing and has that mean ε, and the sunlight is AM1.5G. The sphere is far smaller than the wavelength, and a value for a range is a mean over photon energy.", "r²SCAN puts the filled d bands of Cu too high, so any transitions from them begin too low, in a true metal by some tenths of an eV. r²SCAN misplaces the f levels of La, so the transitions from or to them are unreliable.", "The lowest plasmon is taken as the first energy at which ε₁ rises through zero with an ε₂ under 2, or under 5 if that zero is sharp. The strongest peak of energy loss can lie far higher. Over 8 eV ε₁ often grazes zero, so the plasmon can be many eV wide, and another zero could have counted. Its energy hasn't been tested against measurement."], "structure": {"cell": {"a": 8.075, "b": 8.947, "c": 15.435}, "sites": [["La", "8f", 0.25, 0.25, 0.25], ["La", "8g", 0.2313, 0, 0], ["Cu", "8i", 0, 0, 0.1625], ["Cu", "16m", 0, 0.2428, 0.0804], ["In", "8i", 0, 0, 0.3365]], "relaxed_in": "r²SCAN", "starting_structure": "a calculated one from the Alexandria database"}, "values": {"unscreened_plasma_energy_of_free_electrons_eV": 3.26, "least_unscreened_plasma_energy_over_polarisations_eV": 2.5, "polarisation_of_plasmon_and_onset": "along b", "lowest_plasmon_eV": 11.61, "interband_onset_eV": null, "reflectance_percent": {"450 nm": 44, "550 nm": 55, "633 nm": 65, "650 nm": 68}, "permittivity_at_633_nm": {"ε1": -8.5, "ε2": 9.1}, "interband_ε2": {"0.5 eV": 102, "0.75 eV": 59, "1 eV": 36, "1.25 eV": 25, "1.5 eV": 20, "2 eV": 8.8, "3 eV": 8.3, "5 eV": 6.2}, "plasmonic_quality_−ε1/ε2_at_633_nm": 0.93, "colour_CIELAB": {"L*": 79, "a*": 4, "b*": 12, "C*": 12}, "sunlight_absorbed_by_an_opaque_piece_percent": 35, "daylight_through_a_10_nm_film_percent": 43, "width_of_hyperbolic_range_eV": 0.0, "absorption_of_a_small_sphere_in_water_um2_per_um3": {"400 to 700 nm": 28, "700 to 1350 nm": 4.7}, "mean_interband_ε2_from_800_to_2500_nm": 43}, "ground_state": {"method": "r²SCAN", "program": "dft", "energy_above_hull_meV_per_atom": 87, "magnetic_order": "none"}, "notes_on_the_results": {"notes": ["The free electrons' plasma energy is 3.26 eV (2.5 along a, 3.7 along b and 3.5 along c). The plasmon is given for light polarised along b, where the crystal conducts best. That polarisation's ε₁ first rises through zero at 3.85 eV, but with an ε₂ of 5.3 that is too damped to count as a plasmon. The lowest zero that is sharp, or has little loss, is the plasmon at 11.61 eV.", "For light polarised along b, the ε₂ of the transitions between bands is already over 1 at 0.3 eV, the lowest energy that is looked at, so no onset is given. A clear window, in which it stays under 1 just above the plasmon, is looked for only where the plasmon lies under 5 eV.", "At 633 nm, depending on the polarisation, it reflects 67% along a, 66% along b and 63% along c, a contrast of 4 points.", "Between 0.5 and 5 eV, a small sphere of it in water absorbs with its most prominent peak at 4.20 eV, where its cross-section for each volume is 65 μm² per μm³ and ε is −1.9 + 6.0i for the polarisation that absorbs most. The sphere's plasmon needs ε₁ near −3.5 and a small ε₂.", "From 4.22 eV to 5.20 eV, ε₁ is negative for one polarisation and positive for another, and that is the widest of several such stretches. But to count as hyperbolic it has to be larger in size than ε₂ in both, and no such range is 0.05 eV wide. Within that stretch it comes nearest at 4.38 eV, where ε is −1.1 + 5.3i along a, 1.2 + 5.5i along b and 0.94 + 5.1i along c."]}, "run_times": {"this_property": ["r²SCAN single point with independent-particle optics (12 atoms, 243 k-points, 220 bands, k·p interpolation between the k-points): 4.9 min on 4 vCPUs (Intel Xeon)."]}}